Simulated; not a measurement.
{"formula": "SrAl2O4", "space_group": "C2", "property": "surface energy and band edges", "of": {"face": "(0 0 1)", "terminations": ["O, with Al at 0.15 Å beneath it as cut", "O, with Sr at 0.13 Å beneath it as cut"]}, "method": {"name": "r²SCAN on a slab, with HSE06 for the band edges that are marked so", "program": "dft", "known_error": "In our tests on ten faces, ionisation energies were on average 0.4 eV off in HSE06 and 0.8 in r²SCAN, and up to 1.1 and 1.7 too low (MgO), and seven faces' affinities 0.3 and 0.4 eV off on average, and up to 0.9 and 1.2; the surface energy is untested."}, "notes": ["The band edges are the crystal's own, and leave out the face's states in the gap, which either side may hold.", "The cut breaks 8.8 Sr–O (2.51 to 2.69 Å) and 4.4 Al–O (1.75 Å) bonds per nm², for the two new faces together.", "The slab's two sides differ, so its energy and stress are their means, and any pair of numbers is in the order of the terminations.", "The slab is bare and stoichiometric. A learned potential (PET-OMat) chose its cut and starting positions, from which r²SCAN relaxed it, with its middle held. A reconstruction may have been missed.", "The remaining notes are on the crystal's structure and ground state.", "The gap in r²SCAN is typically 20 to 30% too narrow, by our tests."], "caution": "Some of these results are doubtful; see the notes after them.", "structure": {"cell": {"a": 8.974, "b": 5.069, "c": 8.502, "beta": 93.64}, "sites": [["Sr", "4c", 0.0126, 0, 0.2413], ["Al", "4c", 0.1659, 0.4799, 0.5529], ["Al", "4c", 0.1671, 0.5339, 0.9437], ["O", "2a", 0, 0.6722, 0], ["O", "2b", 0, 0.3044, 0.5], ["O", "4c", 0.1667, 0.6128, 0.7434], ["O", "4c", 0.1735, 0.1909, 0.9699], ["O", "4c", 0.1867, 0.7507, 0.4295]], "relaxed_in": "r²SCAN", "starting_structure": "a calculated one from the Materials Project", "slab": {"atoms": 42, "thickness_A": 25.5, "surface_cell": {"a": 5.07, "b": 5.15, "gamma": 119.5}}}, "values": {"mean_surface_energy_J_per_m2": 1.31, "ionisation_energy_eV": [7.6, 6.01], "electron_affinity_eV": [2.73, 1.14], "ionisation_energy_hse06_eV": [8.38, 6.76], "electron_affinity_hse06_eV": [2.49, 0.87], "filled_surface_states_above_valence_top_eV": 1.06, "empty_surface_states_below_conduction_bottom_eV": 0.12, "mean_tensile_surface_stress_averaged_over_directions_N_per_m": 0.1, "outer_atoms_move_out_from_slab_middle_A": [{"O": 0.0}, {"O": 0.06}]}, "ground_state": {"method": "r²SCAN", "program": "dft", "energy_above_hull_meV_per_atom": 15, "magnetic_order": "none"}, "notes_on_the_results": {"notes": ["The lowest of the face's empty states lies only 1.26 eV under the lower of the two vacuum levels. If it's on that side, it may reach well outside the face.", "Another cut of this face gives 1.32 J/m², as the mean of its two sides.", "The remaining notes are on the crystal's structure and ground state.", "The crystal lies 15 meV per atom above another structure of this formula, a measured one (COD 2002284) in space group P2_1."]}, "run_times": {"this_property": ["The learned potential PET-OMat, first guess at the structure, which DFT may not use (14 atoms): 8 s on 4 vCPUs (AMD EPYC).", "The learned potential PET-OMat, screening and relaxations of candidate slabs, 4 runs (at most 128 atoms): from 4.1 min (1 face) to 18 min (13 faces) on 16 vCPUs (AMD EPYC), summing to 32 min.", "r²SCAN single point, 16 runs: from 10 s (28 atoms, 16 k-points, cell with vacuum) to 4.4 min (70 atoms, 77 k-points, cell with vacuum) on 16 vCPUs (AMD EPYC), summing to 14 min.", "r²SCAN single point, 6 runs: from 11 s (14 atoms, 48 k-points) to 18 s (14 atoms, 72 k-points) on 4 vCPUs (AMD EPYC), summing to 89 s.", "r²SCAN relaxation in a fixed cell, 6 runs (cell with vacuum): from 15 s (28 atoms, 16 k-points, 7 steps) to 78 s (70 atoms, 8 k-points, 10 steps) on 16 vCPUs (AMD EPYC), summing to 3.3 min.", "r²SCAN single point with band energies, 3 runs (cell with vacuum): from 46 s (42 atoms, 16 k-points, bands at 38 k-points) to 92 s (70 atoms, 12 k-points, bands at 29 k-points) on 16 vCPUs (AMD EPYC), summing to 3.1 min.", "r²SCAN single point with band energies, 2 runs (14 atoms, bands at 1 k-point): 9 s (30 k-points) and 11 s (48 k-points) on 4 vCPUs (AMD EPYC).", "HSE06 single point with band energies (14 atoms, 30 k-points, bands at 4 k-points): 15 s on 16 vCPUs (AMD EPYC).", "HSE06 single point, 3 runs (cell with vacuum): from 15 s (28 atoms, 9 k-points) to 42 s (42 atoms, 6 k-points) on 16 vCPUs (AMD EPYC), summing to 80 s.", "Together these used 15 vCPU-hours.", "These runs were for 5 cuts of its faces together."]}}